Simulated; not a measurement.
{"formula": "HgCd3Te4", "space_group": "P-43m", "property": "point defect", "of": {"defect": "Li on Cd's site"}, "method": {"name": "HSE06 supercell at one k-point, with the atoms held where r²SCAN+rVV10 left them after a search in PBEsol, and corrected for its size", "program": "VASP 6.6.1, with our DFT code for the band gap and the permittivities, and pydefect 0.10.1 for the correction", "known_error": "Only two deep acceptors' levels were checked, which were 0.06 and 0.13 eV deeper than measured."}, "notes": ["Charges from +1 to −1 were calculated, in a supercell of 48 atoms whose images lie 11.3 Å apart. There, at one mean-value k-point, away from Γ, VASP relaxed eight defect structures with PBEsol, and then, with r²SCAN+rVV10, the best at each charge that the defect held. A relaxation stops, often at its first step in the second functional, once it is predicted to gain under 4 meV more in the first or 8 meV in the second, and that gain is counted. One that runs out of steps may have up to 50 meV left. The size correction (after Kumagai and Oba) uses a static permittivity of 13.2.", "This Li has no valence electron left to give once the defect's charge is −1, so at +1 the further holes are on the host's atoms, some of which may have formed a new bond. Only the nearest neighbours are listed, so longer bonds may be left out.", "The remaining notes are on the crystal's structure and ground state.", "The ground state's two gaps alone don't show whether spin–orbit coupling has inverted the bands.", "Without spin–orbit coupling, a narrow gap in r²SCAN+rVV10 of a compound of Sb, Te, Hg or Tl can be too wide as well as too narrow.", "With spin–orbit coupling a gap in r²SCAN+rVV10 is usually too narrow, unless the bands are inverted, so it needn't be nearer the real one than the gap without."], "caution": "Some of these results are doubtful; see the notes after them.", "values": {"host_band_gap_eV": 1.12, "stable_charges": [1, 0, -1], "transition_levels": [{"charges": "+1/0", "above_valence_band_eV": 0.03, "below_conduction_band_eV": 1.09}, {"charges": "0/-1", "above_valence_band_eV": 0.04, "below_conduction_band_eV": 1.08, "kind": "shallow acceptor"}]}, "structure": {"cell": {"a": 6.519}, "sites": [["Hg", "1a", 0, 0, 0], ["Cd", "3c", 0, 0.5, 0.5], ["Te", "4e", 0.2506, 0.2506, 0.2506]], "relaxed_in": "r²SCAN+rVV10", "starting_structure": "an ordered model of a disordered alloy, made by putting other elements into a structure from the Materials Project or the Crystallography Open Database and relaxing it with the learned potential PET-OMat"}, "ground_state": {"method": "r²SCAN+rVV10", "program": "our DFT code", "energy_above_hull_meV_per_atom": 4, "magnetic_order": "none"}, "notes_on_the_results": {"notes": ["VASP then ran HSE06 on three of the defect's structures and on the perfect cell, with the atoms held. Those are the states that were stable in r²SCAN or might become so, and the hybrid hasn't tested any other charge. The valence-band top is the perfect cell's highest level, moved by r²SCAN's step from its k-point to the true top, and the gap of 1.1 eV is HSE06's by our DFT code. These values leave out spin–orbit coupling, which narrows the ground state's gap by 0.26 eV.", "As the Fermi level rises through the gap, the defect's charge goes from +1 to 0, then −1. (+1/0) lies 0.03 eV above the valence-band top and 1.09 eV below the conduction-band bottom. (0/−1) is shallow: no deeper state of its hole was found, and a hydrogen-like model with a calculated band mass of 0.52 free-electron masses binds it by roughly 0.041 eV.", "Counting from the valence-band top, the study from r²SCAN+rVV10's energies, in the same gap, has (0/−1) shallow, about 0.041 eV from the valence-band top by a hydrogen-like model.", "At a charge of −1, it has 4 Te at 2.73 Å, where Cd had 4 Te at 2.82 Å. At a charge of +1, it has 4 Te at 2.60 to 2.77 Å, where Cd had 4 Te at 2.82 Å, and lies 0.5 Å off the site, and 2 Te atoms have moved 0.9 Å off their sites.", "A shallow level's depth isn't the hybrid's own, since the model takes its mass and permittivity from the study in r²SCAN. The level (+1/0) lies so near the valence-band top that the charge +1 may not be stable.", "Another form of this crystal is 1 meV per atom lower, so this one may be unstable to a distortion that this supercell can't hold."]}, "run_times": {"this_property": ["Our DFT code, r²SCAN single point, 2 runs (8 atoms): 6 s (32 k-points) and 10 s (128 k-points) on 4 vCPUs (AMD EPYC).", "Our DFT code, r²SCAN single point with band energies, 3 runs (8 atoms, 5×5×5 k-mesh): from 9 s (bands at 2 k-points) to 16 s (bands at 36 k-points) on 4 vCPUs (AMD EPYC), summing to 35 s.", "Our DFT code, HSE06 single point (8 atoms, 54 k-points): 28 s on 16 vCPUs (AMD EPYC).", "Our DFT code, r²SCAN DFPT Γ-point phonons, permittivity and Born charges with their ground state (8 atoms, 128 k-points, 128-point k-mesh for the density and further k-points of its own for the field's response): 70 s on 16 vCPUs (AMD EPYC).", "pydefect, finite-size charge corrections, 12 runs: 2 to 3 s each on 4 vCPUs (AMD EPYC), summing to 34 s.", "Its runs, timed or not, include those on the perfect crystal, and the semilocal search for the defect's structures."]}}